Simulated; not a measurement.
{"formula": "RhV3S6", "space_group": "P-1", "property": "orbital make-up of the electronic states", "method": {"name": "r²SCAN, with Löwdin's projections of the states", "program": "our DFT code", "known_error": "In our tests on 61 crystals, our DFT code and VASP agreed within 0.05 eV on a centre and 1 point on a share nine times in ten, but another choice of orbitals often changes a share by 10 to 60% of itself, and typically moves a centre by 0.1 eV, or by 0.3 for an early metal's d and 0.7 for a metal's p."}, "notes": ["Our DFT code projects the states on free atoms' orbitals, made orthogonal by Löwdin's method, and our own script averages over energy, so counts and shares are approximate.", "A shell's centre is the mean energy of the middle 80% of its filled states, over all its element's atoms, and its marks are the means around their 10% and 90% points. Its count includes its share of the bonds, so a formally empty shell has one too.", "Energies are from the Fermi level, and states are counted down to −12 eV, or −17 for V 3d and S 3p. A shell may have gaps between its marks, so its centre is a mean and needn't be a level. Weight in a distant band can pull a mark far out, and the centre too.", "Densities of states are of both spins, and are converged to about 5%, except beside narrow peaks and in dips. Those at the Fermi level are averaged over about 0.1 eV, so beside a steep edge they take in its tail.", "The rest of the states lies in shells that aren't named, such as most elements' outer s, or in no orbital, as between the atoms. Most metals' empty p shells aren't projected on, so their neighbours' counts and shares take in part of that weight.", "The remaining notes are on the crystal's structure and ground state.", "r²SCAN can give a metal moments that are too large, or that the real one lacks, and can choose the wrong order."], "caution": "The crystal's structure or ground state is in some doubt; see the notes after the results.", "values": {"filled_shells": {"Rh 4d": {"electrons_per_atom": 7.8, "centre_eV": -3.39, "lower_mark_eV": -5.8, "upper_mark_eV": -1.1}, "V 3d": {"electrons_per_atom": 3.7, "centre_eV": -2.37, "lower_mark_eV": -6.3, "upper_mark_eV": -0.3}, "S 3p": {"electrons_per_atom": 4.6, "centre_eV": -3.86, "lower_mark_eV": -6.0, "upper_mark_eV": -1.4}}, "states_at_the_fermi_level_per_eV_per_atom": 0.059, "mean_states_per_eV_per_atom_in_ranges_from_the_fermi_level": {"−1.5 to 0 eV": 0.58, "−0.3 to 0 eV": 0.58, "0 to 0.3 eV": 0.14, "0 to 1.5 eV": 0.5}, "shares_at_the_fermi_level_percent": {"V 3d": 58, "S 3p": 31, "Rh 4d": 7, "the rest": 3}, "states_at_the_fermi_level_per_eV_per_atom_of_its_element": {"Rh 4d": 0.044, "V 3d": 0.11, "S 3p": 0.03}}, "structure": {"cell": {"a": 5.844, "b": 5.91, "c": 6.522, "alpha": 90.22, "beta": 116.41, "gamma": 120.05}, "sites": [["Rh", "1a", 0, 0, 0], ["V", "1g", 0, 0.5, 0.5], ["V", "2i", 0.3513, 0.1745, 0.5157], ["S", "2i", 0.1584, 0.9132, 0.7462], ["S", "2i", 0.1577, 0.7457, 0.2449], ["S", "2i", 0.4986, 0.5899, 0.7507]], "relaxed_in": "r²SCAN", "starting_structure": "a calculated one from the Alexandria database"}, "ground_state": {"method": "r²SCAN", "program": "our DFT code", "energy_above_hull_meV_per_atom": 40, "magnetic_order": "antiferromagnetic"}, "notes_on_the_results": {"notes": ["Within 1.5 eV of the Fermi level the density of states, per eV and atom and averaged over about 0.1 eV, is highest (0.76) at +0.60 eV. It stays above half of that from +0.23 to +1.28 eV. Within 1.5 eV of the Fermi level it is lowest (0.050) at +0.05 eV.", "The remaining notes are on the crystal's structure and ground state.", "The ground state's bands, in r²SCAN, touch or overlap only slightly, and that functional can close a real gap."]}, "run_times": {"this_property": ["Our DFT code, r²SCAN single point with density of states (20 atoms, 196 k-points, 1,092-point k-mesh for the density of states, spin-polarised): 5.2 min on 16 vCPUs (AMD EPYC)."]}}